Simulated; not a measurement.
{"formula": "CoNi4Cu5", "space_group": "C2/m", "property": "magnetocrystalline anisotropy and orbital moments", "method": {"name": "r²SCAN with spin–orbit coupling, in the projected form, by second variation, summed by tetrahedra", "program": "dft", "known_error": "On 20 ferromagnetic metals in our tests, given their measured structures and orders, it had the measured easy direction for 16 and the anisotropy constant within a factor of two for 10, but another order can reverse its sign. r²SCAN has no unique form for spins that can tilt. On 60 random magnets with small cells, in the DFT code but with smearing, older PAW data and coarser k-meshes, the spin–orbit part in its multicollinear form, which we trust less, differed from the projected form's by a median of 21%, and had the other sign for 6. In the projected form, second variation came within 10% of self-consistent runs for 56 of the 58 of those that had both."}, "notes": ["These values belong to the calculated collinear order, which may well not be the real one, and another order would have others.", "The anisotropy field is 2K/M, the magnetic hardness is √(K/μ₀M²), and the bound on the energy product is for a coercivity as large as that field.", "The anisotropy is for 0 K, and includes the dipolar energy. We haven't tested the orbital moments against measurements.", "An element's sites are numbered as they come in the structure.", "The remaining notes are on the crystal's structure and ground state.", "r²SCAN puts the magnetic metals Cr, Fe and Co too low in energy beside many of their compounds, so one that has been made can seem unstable, most of all where that element is among its competing phases.", "r²SCAN can give a metal moments that are too large, or that the real one lacks, and can choose the wrong order."], "caution": "The crystal's structure or ground state is in some doubt; see the notes after the results.", "structure": {"cell": {"a": 12.755, "b": 3.559, "c": 4.986, "beta": 103.51}, "sites": [["Co", "2a", 0, 0, 0], ["Ni", "4i", 0.1978, 0, 0.0928], ["Ni", "4i", 0.4022, 0, 0.7153], ["Cu", "2c", 0, 0, 0.5], ["Cu", "4i", 0.2016, 0, 0.596], ["Cu", "4i", 0.3979, 0, 0.2091]], "relaxed_in": "r²SCAN", "starting_structure": "a calculated one from the Alexandria database"}, "values": {"anisotropy_constant_MJ_per_m3": 0.21, "anisotropy_energy_meV_per_magnetic_atom": 0.14, "easy_axis": "[−0.85 0 1]", "hard_axis": "[0.25 0 1]", "direction_is_clear_of_the_k_point_error": true, "anisotropy_field_T": 1.3, "magnetic_hardness_parameter": 1.27, "bound_on_the_energy_product_kJ_per_m3": 32, "spin_magnetisation_T": 0.4, "orbital_moments_μB": {"spins along [−0.85 0 1]": {"Co": 0.072, "Ni1": 0.04, "Ni2": 0.048}, "spins along b": {"Co": 0.071, "Ni1": 0.043, "Ni2": 0.04}}}, "ground_state": {"method": "r²SCAN", "program": "dft", "energy_above_hull_meV_per_atom": 72, "magnetic_order": "ferromagnetic", "kind_of_order_is_decided_in_this_method": false}, "notes_on_the_results": {"notes": ["Spin–orbit coupling is added to the collinear state by second variation. In r²SCAN the spin moments within atomic spheres are Co 2.07, Ni1 0.49, Ni2 0.48 μB. The magnetic atoms are taken to be those of Co.", "The easiest direction is [−0.85 0 1]. Spins along b cost 0.142 meV per magnetic atom more, and along [0.25 0 1], the hardest, 0.390. The barrier between the first two is K = 0.206 MJ/m³, to within about 0.027 from the k-points and how they are summed.", "In meV per magnetic atom, the energy along b less that along [−0.85 0 1] is made of +0.120 from spin–orbit coupling in second variation with smearing, +0.037 from removing the smearing and −0.016 from the dipolar fields between the atoms (without a sample's shape). Half the change in each element's spin–orbit energy is Co +0.037, Ni +0.120, Cu −0.038. That splits what two elements cause together equally between them, and would add up to the first part if second order were exact.", "Orbital moments are means over a site's atoms, projected on orthogonalised (Löwdin) atomic orbitals, in second variation, and positive where parallel to the atom's spin.", "The dipolar part is summed over the spin density of the run without spin–orbit coupling. It leaves out each atom's field on itself, taking an atom to be all the points that lie nearest to it. With touching spheres as the atoms, it would be −0.015 meV per magnetic atom, in place of −0.016.", "In its projected form, r²SCAN sees the spin density only along the direction that is being tested, so a tilt of the spins away from that direction has no exchange field.", "The finest k-mesh has 3,240 points. The directions' energies are summed on it by tetrahedra, which have no smearing but converge more slowly with the k-mesh. The density, the spin and orbital moments and the elements' shares have a Gaussian smearing of 0.1 eV. The PAW data and the cutoff, of 561 eV, are the defaults of the DFT code.", "The remaining notes are on the crystal's structure and ground state.", "The magnetic order is undecided, since the lowest states are too close to rank with confidence."]}, "run_times": {"this_property": ["r²SCAN single point (10 atoms, 405 k-points, spin-polarised): 32 s on 8 vCPUs (Intel Xeon).", "NumPy and SciPy, dipolar sum over the spin density: 4 s on 8 vCPUs (Intel Xeon).", "r²SCAN single point with force-theorem magnetic anisotropy, continued from the converged state (10 atoms, 405 k-points, 3,240-point k-mesh for the non-self-consistent bands, spin-polarised): 5.9 min on 8 vCPUs (Intel Xeon).", "Together these used 52 vCPU-minutes."]}}